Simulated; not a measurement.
{"formula": "ScB12H12", "space_group": "C2/c", "property": "electric field gradients and quadrupole couplings", "method": {"name": "r²SCAN", "program": "dft", "known_error": "In our tests on 74 crystals, none a known magnet or with a U, 83 quadrupole couplings lay typically 10% from the measured ones, but small ones can be far off, and in four salts with nearly degenerate d orbitals Fe's Mössbauer splittings were mostly 1.6 to 3 times too large."}, "notes": ["The gradients are for atoms at rest. Vzz is the tensor's principal value of largest size. A coupling is the size of eQVzz/h, for the isotope's tabulated quadrupole moment Q (Stone, IAEA, INDC(NDS)-0833, 2021). A site's number counts its element's sites in the structure's order.", "The gradients are those of the magnetic state, whose order, uneven filling of the orbitals or slight distortion can give a site a gradient or an asymmetry that the structure's symmetry forbids. Where it makes a site's atoms differ, the largest is given. An NQR line leaves out the hyperfine field of that order, which would split it.", "Our tests had no ²H.", "The remaining notes are on the crystal's structure and ground state.", "r²SCAN can choose the wrong magnetic order, or give one to a crystal that really has none."], "caution": "The crystal's structure or ground state is in some doubt; see the notes after the results.", "values": {"sites": {"Sc": {"Vzz_1e21_V_per_m2": -3.97, "asymmetry": 0.23, "isotope": "45Sc", "quadrupole_coupling_size_MHz": 21.1, "highest_NQR_line_MHz": 4.5}, "B1": {"Vzz_1e21_V_per_m2": -1.21, "asymmetry": 0.32, "Vzz_axis": "towards a neighbouring H", "isotope": "11B", "quadrupole_coupling_size_MHz": 1.18, "highest_NQR_line_MHz": 0.602}, "B2": {"Vzz_1e21_V_per_m2": -0.43, "asymmetry": 0.26, "Vzz_axis": "towards a neighbouring H", "isotope": "11B", "quadrupole_coupling_size_MHz": 0.425, "highest_NQR_line_MHz": 0.215}, "B3": {"Vzz_1e21_V_per_m2": -0.85, "asymmetry": 0.24, "Vzz_axis": "towards a neighbouring H", "isotope": "11B", "quadrupole_coupling_size_MHz": 0.83, "highest_NQR_line_MHz": 0.419}, "B4": {"Vzz_1e21_V_per_m2": -0.4, "asymmetry": 0.26, "Vzz_axis": "at 13° to the line to its nearest atom, an H", "isotope": "11B", "quadrupole_coupling_size_MHz": 0.389, "highest_NQR_line_MHz": 0.197}, "B5": {"Vzz_1e21_V_per_m2": -1.23, "asymmetry": 0.14, "Vzz_axis": "towards a neighbouring H", "isotope": "11B", "quadrupole_coupling_size_MHz": 1.21, "highest_NQR_line_MHz": 0.605}, "B6": {"Vzz_1e21_V_per_m2": -0.58, "asymmetry": 0.47, "Vzz_axis": "towards a neighbouring H", "isotope": "11B", "quadrupole_coupling_size_MHz": 0.566, "highest_NQR_line_MHz": 0.293}, "H1": {"Vzz_1e21_V_per_m2": 2.06, "asymmetry": 0.01, "isotope": "2H", "quadrupole_coupling_size_MHz": 0.142, "highest_NQR_line_MHz": 0.107}, "H2": {"Vzz_1e21_V_per_m2": 1.86, "asymmetry": 0.16, "isotope": "2H", "quadrupole_coupling_size_MHz": 0.129, "highest_NQR_line_MHz": 0.102}, "H3": {"Vzz_1e21_V_per_m2": 1.84, "asymmetry": 0.18, "isotope": "2H", "quadrupole_coupling_size_MHz": 0.127, "highest_NQR_line_MHz": 0.101}, "H4": {"Vzz_1e21_V_per_m2": 1.9, "asymmetry": 0.08, "isotope": "2H", "quadrupole_coupling_size_MHz": 0.131, "highest_NQR_line_MHz": 0.101}, "H5": {"Vzz_1e21_V_per_m2": 1.68, "asymmetry": 0.21, "isotope": "2H", "quadrupole_coupling_size_MHz": 0.116, "highest_NQR_line_MHz": 0.093}, "H6": {"Vzz_1e21_V_per_m2": 2.04, "asymmetry": 0.02, "isotope": "2H", "quadrupole_coupling_size_MHz": 0.141, "highest_NQR_line_MHz": 0.106}}}, "structure": {"cell": {"a": 6.516, "b": 12.027, "c": 12.059, "beta": 92.03}, "sites": [["Sc", "4e", 0, 0.1793, 0.25], ["B", "8f", 0.042, 0.1545, 0.8908], ["B", "8f", 0.0882, 0.0358, 0.807], ["B", "8f", 0.0901, 0.2739, 0.8073], ["B", "8f", 0.1636, 0.2276, 0.6748], ["B", "8f", 0.1667, 0.0809, 0.6732], ["B", "8f", 0.2438, 0.1547, 0.7962], ["H", "8f", 0.0746, 0.1548, -0.0117], ["H", "8f", 0.0822, 0.3419, 0.1672], ["H", "8f", 0.154, 0.0481, 0.3506], ["H", "8f", 0.1629, 0.3571, 0.8467], ["H", "8f", 0.2149, 0.2224, 0.3812], ["H", "8f", 0.2146, 0.4688, 0.3801]], "relaxed_in": "r²SCAN", "starting_structure": "a guess, made by putting other elements into another crystal's structure, and relaxing or resizing it with learned potentials"}, "ground_state": {"method": "r²SCAN", "program": "dft", "energy_above_hull_meV_per_atom": 0, "magnetic_order": "antiferromagnetic"}, "notes_on_the_results": {"notes": ["By Löwdin's projections, B1's p orbital along the axis of Vzz holds 0.97 electrons, and the two across it 0.70 each on average; B3's p orbital along the axis of Vzz holds 0.95 electrons, and the two across it 0.74 each on average; B5's p orbital along the axis of Vzz holds 0.98 electrons, and the two across it 0.71 each on average. These counts move charge from anions to cations, so they compare only between sites with like neighbours, and to about 0.03 electron. In our tests such counts followed large changes of a gradient, but not always those of about 10%.", "The remaining notes are on the crystal's structure and ground state.", "Without a U, the gap in r²SCAN of a compound with moments on an open d shell can be several times too narrow."]}, "run_times": {"this_property": ["r²SCAN single point with electric field gradients (50 atoms, 108 k-points, spin-polarised): 90 s on 16 vCPUs (Intel Xeon).", "r²SCAN single point (50 atoms, 108 k-points, spin-polarised): 2.0 min on 16 vCPUs (AMD EPYC).", "Together these used 56 vCPU-minutes."]}}